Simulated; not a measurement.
{"formula": "Zr2NbGa", "space_group": "P4/mmm", "property": "relaxed structure and formation energy", "method": {"name": "r²SCAN", "program": "dft", "known_error": "On alloys and other crystals with few anions or none in our tests, it missed measured formation enthalpies by 0.05 eV per atom and volumes by 1.5% on average. Its competing phases and elements may have used any of our builds. Put on one zero, their energies agreed within 0.13 meV per atom in nine of ten, but about one magnetic run in fifty ended in another state."}, "notes": ["A learned potential took the relaxation's first steps, and DFT finished it. No distortion of lower symmetry was looked for, except any that an order of spins or orbitals brings, so the crystal may be unstable against one.", "The hull is built from a list of measured and predicted phases of these elements, in the same method. Most of those were relaxed by a learned potential and then loosely by DFT, which in a few left the potential's cell as it was.", "In our tests the cohesive energies of 22 transition metals missed by 0.4 eV per atom on average, and a compound carries its elements' errors in proportion.", "The states at the Fermi level are averaged over about 0.1 eV.", "The formation energy is relative to ω-Zr (lower in r²SCAN than its usual form), bcc Nb and α-Ga.", "Our list of phases has no other structure of this formula, so none was compared."], "values": {"formation_energy_eV_per_atom": -0.291, "energy_above_hull_meV_per_atom": 106, "cohesive_energy_eV_per_atom": 5.45, "band_gap_eV": 0.0, "states_at_fermi_level_per_eV_per_atom": 1.11, "unenhanced_sommerfeld_coefficient_mJ_per_K2_per_mol_of_atoms": 2.62, "density_g_per_cm3": 7.32, "volume_Å3_per_atom": 19.57, "magnetic_order": "none", "dimensions_of_bonding": 3, "is_polar": false, "nearest_neighbours_Å": {"Zr–Ga": 2.94, "Zr–Nb": 2.95}, "neighbours": {"Zr": "4 Ga at 2.94 Å, 4 Nb at 2.95 Å and 6 Zr (1 at 3.16, 1 at 3.22 and 4 at 3.50 Å)", "Nb": "8 Zr at 2.95 Å, 2 Ga at 3.19 Å and 4 Nb at 3.50 Å", "Ga": "8 Zr at 2.94 Å and 2 Nb at 3.19 Å"}, "shortest_distances_of_other_pairs_Å": {"Ga–Ga": 3.5}, "lowest_mixture_of_other_formulas": [{"formula": "Zr2Ga", "space_group": "I4/mcm", "share_of_atoms": 0.75, "formation_energy_eV_per_atom": -0.53, "structure_is_from": "the Materials Project"}, {"formula": "Nb", "share_of_atoms": 0.25}], "energy_above_that_mixture_meV_per_atom": 106}, "structure": {"cell": {"a": 3.502, "c": 6.385}, "sites": [["Zr", "2g", 0, 0, 0.2522], ["Nb", "1c", 0.5, 0.5, 0], ["Ga", "1d", 0.5, 0.5, 0.5]], "relaxed_in": "r²SCAN", "before_relaxation": {"source": "a calculated one from the Alexandria database", "space_group": "P4/mmm", "cell": {"a": 3.512, "c": 6.415}, "sites": [["Zr", "2g", 0, 0, 0.2529], ["Nb", "1c", 0.5, 0.5, 0], ["Ga", "1d", 0.5, 0.5, 0.5]]}}, "notes_on_the_results": {"notes": ["No lower state came from starting with parallel or opposed spins."]}, "run_times": {"relaxation_and_ground_state": ["The learned potential PET-MAD, first guess at the structure, which DFT may not use (4 atoms): 11 s on 4 vCPUs (AMD EPYC).", "r²SCAN single point, 16 runs: from 6 s (4 atoms, 400 k-points, light settings) to 18 s (8 atoms, 250 k-points, spin-polarised, light settings) on 4 vCPUs, summing to 2.8 min.", "r²SCAN relaxation (4 atoms, 486 k-points, 6 steps): 12 s on 4 vCPUs (AMD EPYC).", "r²SCAN relaxation (4 atoms, 2,700 k-points, 5 steps): 8 s on 16 vCPUs (AMD EPYC).", "r²SCAN single point with band energies (4 atoms, 576 k-points, bands at 270 k-points): 11 s on 4 vCPUs (AMD EPYC).", "Together these used 16 vCPU-minutes."]}}